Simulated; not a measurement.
{"formula": "CsBaScBr6", "space_group": "P-31c", "property": "orbital make-up of the electronic states", "method": {"name": "r²SCAN+rVV10, with Löwdin's projections of the states", "program": "our DFT code", "known_error": "In our tests on 61 crystals, our DFT code and VASP agreed within 0.05 eV on a centre and 1 point on a share nine times in ten, but another choice of orbitals often changes a share by 10 to 60% of itself, and typically moves a centre by 0.1 eV, or by 0.3 for an early metal's d and 0.7 for a metal's p."}, "notes": ["Our DFT code projects the states on free atoms' orbitals, made orthogonal by Löwdin's method, and our own script averages over energy, so counts and shares are approximate.", "A shell's centre is the mean energy of the middle 80% of its filled states, over all its element's atoms, and its marks are the means around their 10% and 90% points. Its count includes its share of the bonds, so a formally empty shell has one too.", "Energies are from the valence-band top, and states are counted down to −17 eV. A shell may have gaps between its marks, so its centre is a mean and needn't be a level. Weight in a distant band can pull a mark far out, and the centre too.", "The shares of the highest filled and the lowest empty state are means over any states that are degenerate with them. Those within 0.3 eV can differ, since a flatter band nearby can outweigh that state.", "The rest of the states lies in shells that aren't named, such as most elements' outer s, or in no orbital, as between the atoms. Most metals' empty p shells aren't projected on, so their neighbours' counts and shares take in part of that weight.", "The empty d shell of Ba is projected on for the shares, and not for the counts.", "The empty d shell of Cs isn't projected on, so the other atoms' shares take in part of that weight.", "The d shells of Ba and Sc are wide enough to take in part of the neighbours' states, so their weight in the filled states can be too high.", "These states are calculated without spin–orbit coupling, which would split Ba 5p, Br 4p and Cs 5p.", "The remaining notes are on the crystal's structure and ground state.", "The gap of a halide in r²SCAN+rVV10 is typically 25 to 35% too narrow, by our tests."], "structure": {"cell": {"a": 7.881, "c": 13.711}, "sites": [["Cs", "2b", 0, 0, 0], ["Ba", "2c", "1/3", "2/3", 0.25], ["Sc", "2d", "2/3", "1/3", 0.25], ["Br", "12i", 0.0517, 0.4042, 0.6355]], "relaxed_in": "r²SCAN+rVV10", "starting_structure": "a calculated one from the Alexandria database"}, "values": {"filled_shells": {"Cs 5p": {"electrons_per_atom": 6.0, "centre_eV": -6.29, "lower_mark_eV": -6.3, "upper_mark_eV": -6.2}, "Ba 5p": {"electrons_per_atom": 6.0, "centre_eV": -11.04, "lower_mark_eV": -11.6, "upper_mark_eV": -11.0}, "Sc 3d": {"electrons_per_atom": 1.5, "centre_eV": null, "lower_mark_eV": null, "upper_mark_eV": -1.2}, "Br 4p": {"electrons_per_atom": 5.6, "centre_eV": -0.98, "lower_mark_eV": -1.9, "upper_mark_eV": -0.1}}, "shares_within_0.3_eV_of_the_valence_band_top_percent": {"Br 4p": 97, "Ba 5d": 1, "the rest": 1}, "shares_within_0.3_eV_of_the_conduction_band_bottom_percent": {"Sc 3d": 87, "Br 4p": 9, "Ba 5d": 1, "the rest": 3}, "shares_of_the_highest_filled_state_percent": {"Br 4p": 99, "the rest": 1}, "shares_of_the_lowest_empty_state_percent": {"Sc 3d": 88, "Br 4p": 7, "Ba 5d": 1, "the rest": 4}}, "ground_state": {"method": "r²SCAN+rVV10", "program": "our DFT code", "energy_above_hull_meV_per_atom": 100, "magnetic_order": "none"}, "notes_on_the_results": {"notes": ["Part of Sc 3d lies far down, among the s bands, which pull its lower mark down to −8.1 eV, and can pull its centre too, which comes out at −1.65 eV, so neither is given as a value.", "The highest energy at which Cs 5p holds most of the states is −6.23 eV, and the next band begins 3.65 eV above that. The highest energy at which Ba 5p holds most of the states is −10.98 eV, and the next band begins 4.65 eV above that."]}, "run_times": {"this_property": ["Our DFT code, r²SCAN+rVV10 single point with density of states, 2 runs (18 atoms, 48 k-points, 256-point k-mesh for the density of states): 19 to 48 s each on 16 vCPUs.", "Of these, the runs added for the analysis of the shells (methods run: r²SCAN+rVV10) used 13 vCPU-minutes.", "Of these, the runs added for the analysis of the band edges (methods run: r²SCAN+rVV10) used 5.1 vCPU-minutes.", "A calculation may also rest on runs that weren't added for it."]}}